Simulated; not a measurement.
{"material": "amorphous Si₀.₆Ti₀.₄O₂ on 4H-SiC", "family": "amorphous insulators on GaN and silicon carbide", "design": {"channel": "4H-SiC", "host": "Si", "guest": "Ti", "share": 0.4, "nitrogen": 0}, "what": "one periodic stack of amorphous Si₀.₆Ti₀.₄O₂ and 4H-SiC(0001), with two interfaces", "formula": "Ti14C120H24O82Si141", "method": "Quenched from the melt with the learned potential PET-MAD, and partly relaxed in r²SCAN with the channel's inner planes held. The barriers use this stack's line-up, HSE06 edges for the channel, and dielectric-dependent PBE0 edges for the vibrating glass. The channel is two mirrored halves, whose backs are capped with hydrogen and face each other across a gap.", "check_against_measurements": {"summary": "Barriers for holes were compared with 18 photoemission values from three groups, mostly of simple oxides on GaN. A change of insulator within one group's values was 0.63 eV off, against 1.03 eV for predicting no change, but among the metal oxides alone it was hardly better than predicting no change. Barriers for electrons failed the same check (1.6 eV off, no better than no change), and oxynitrides, the interface's own dipole and the other properties are unchecked.", "properties": {"barrier for holes": {"bar": "missed, with an error in a change of 0.63 eV, where 0.5 was allowed and predicting no change gives 1.03", "least_change_taken_as_resolved": "0.65 eV"}}, "failed": {"barrier for electrons": "an error in a change of 1.63 eV, against a bar of 0.50 and 1.60 for predicting no change"}}, "known_limit": "Against 12 measured cases on GaN and SiC, ten of this method's conduction edges were within about 0.8 eV, as often high as low. MgO's was about 3 eV too low, and that of an oxide of Al and Ti 1.5 eV too high. So a change in the barrier for electrons between insulators was no better than predicting none.", "caveats": ["By our own rule, a cell is partly crystallised if its cations' strongest Bragg peak is over half a perfect crystal's. Glassy ones have 0.15 to 0.4 of it, and some lie between.", "The hybrid's gaps of these glasses can miss those of real films by about 2 eV either way. Silica's is 9.9 eV against a measured 8.9 (Afanas'ev and Stesmans, 2000), and MgO's barriers on GaN are 2.3 eV for holes and 0.1 for electrons, against a measured 1.2 and 2.8 (Supardan and colleagues, 2019)."], "against_photoemission": "This very pair wasn't compared. In the check's SiO₂ on 4H-SiC, the insulator's conduction edge over the channel's valence edge is 0.13 eV above one group's measured value, and the barrier for holes is 0.88 eV above one group's measured value. This design may miss by another amount.", "quench_ps": 13.8, "partly_crystallised": false, "strongest_bragg_peak_of_the_cations": 0.204, "barriers_ev": {"electrons": 1.072, "holes": 2.855}, "r2scan_gap_at_one_k_point_ev": 2.123, "largest_force_left_ev_angstrom": 0.09, "structure_from_learned_potential": {"lattice_angstrom": [[9.228, 5.328, 0.0], [-9.228, 5.328, 0.0], [0.0, 0.0, 46.421]], "sites_fractional": [["Si", 0.0033, 0.5057, 0.5907], ["Si", 0.17, 0.8381, 0.5875], ["Si", 0.9933, 0.9995, 0.5916], ["Si", 0.1703, 0.338, 0.5895], ["Si", 0.3374, 0.6698, 0.5904], ["Si", 0.3327, 0.165, 0.5886], ["Si", 0.5002, 0.4965, 0.5898], ["Si", 0.6612, 0.8326, 0.5913], ["Si", 0.4986, 0.002, 0.5891], ["Si", 0.6643, 0.3337, 0.5905], ["Si", 0.8386, 0.6695, 0.5912], ["Si", 0.8346, 0.167, 0.5912], ["C", 0.1699, 0.6688, 0.5765], ["C", 0.3345, 0.0019, 0.5747], ["C", 0.1635, 0.1659, 0.5776], ["C", 0.3364, 0.5031, 0.5764], ["C", 0.5001, 0.8355, 0.5763], ["C", 0.4989, 0.3316, 0.5756], ["C", 0.6686, 0.668, 0.5784], ["C", 0.8291, 0.9986, 0.5772], ["C", 0.6689, 0.1686, 0.5776], ["C", 0.8337, 0.5008, 0.5775], ["C", 0.0004, 0.8373, 0.5768], ["C", 0.0005, 0.336, 0.5777], ["Si", 0.1674, 0.6667, 0.5359], ["Si", 0.3337, 0.0004, 0.535], ["Si", 0.1656, 0.1661, 0.5363], ["Si", 0.3339, 0.5007, 0.5359], ["Si", 0.5, 0.8336, 0.5359], ["Si", 0.4999, 0.333, 0.5356], ["Si", 0.6673, 0.6671, 0.5368], ["Si", 0.8322, 0.9994, 0.5364], ["Si", 0.6673, 0.1671, 0.5364], ["Si", 0.8332, 0.5001, 0.5365], ["Si", 0.9996, 0.8343, 0.5361], ["Si", 0.9997, 0.3338, 0.5365], ["C", 0.1667, 0.5, 0.5227], ["C", 0.3333, 0.8333, 0.5227], ["C", 0.1667, 1.0, 0.5227], ["C", 0.3333, 0.3333, 0.5227], ["C", 0.5, 0.6667, 0.5227], ["C", 0.5, 0.1667, 0.5227], ["C", 0.6667, 0.5, 0.5227], ["C", 0.8333, 0.8333, 0.5227], ["C", 0.6667, 1.0, 0.5227], ["C", 0.8333, 0.3333, 0.5227], ["C", 0.0, 0.6667, 0.5227], ["C", 0.0, 0.1667, 0.5227], ["Si", 0.1667, 0.5, 0.4819], ["Si", 0.3333, 0.8333, 0.4819], ["Si", 0.1667, 1.0, 0.4819], ["Si", 0.3333, 0.3333, 0.4819], ["Si", 0.5, 0.6667, 0.4819], ["Si", 0.5, 0.1667, 0.4819], ["Si", 0.6667, 0.5, 0.4819], ["Si", 0.8333, 0.8333, 0.4819], ["Si", 0.6667, 1.0, 0.4819], ["Si", 0.8333, 0.3333, 0.4819], ["Si", 0.0, 0.6667, 0.4819], ["Si", 0.0, 0.1667, 0.4819], ["C", 0.1667, 0.6667, 0.4683], ["C", 0.3333, 0.0, 0.4683], ["C", 0.1667, 0.1667, 0.4683], ["C", 0.3333, 0.5, 0.4683], ["C", 0.5, 0.8333, 0.4683], ["C", 0.5, 0.3333, 0.4683], ["C", 0.6667, 0.6667, 0.4683], ["C", 0.8333, 0.0, 0.4683], ["C", 0.6667, 0.1667, 0.4683], ["C", 0.8333, 0.5, 0.4683], ["C", 0.0, 0.8333, 0.4683], ["C", 0.0, 0.3333, 0.4683], ["Si", 0.1667, 0.6667, 0.4276], ["Si", 0.3333, 0.0, 0.4276], ["Si", 0.1667, 0.1667, 0.4276], ["Si", 0.3333, 0.5, 0.4276], ["Si", 0.5, 0.8333, 0.4276], ["Si", 0.5, 0.3333, 0.4276], ["Si", 0.6667, 0.6667, 0.4276], ["Si", 0.8333, 0.0, 0.4276], ["Si", 0.6667, 0.1667, 0.4276], ["Si", 0.8333, 0.5, 0.4276], ["Si", 0.0, 0.8333, 0.4276], ["Si", 0.0, 0.3333, 0.4276], ["C", 1.0, 0.5, 0.4142], ["C", 0.1667, 0.8333, 0.4142], ["C", 0.0, 0.0, 0.4142], ["C", 0.1667, 0.3333, 0.4142], ["C", 0.3333, 0.6667, 0.4142], ["C", 0.3333, 0.1667, 0.4142], ["C", 0.5, 0.5, 0.4142], ["C", 0.6667, 0.8333, 0.4142], ["C", 0.5, 1.0, 0.4142], ["C", 0.6667, 0.3333, 0.4142], ["C", 0.8333, 0.6667, 0.4142], ["C", 0.8333, 0.1667, 0.4142], ["Si", 1.0, 0.5, 0.3734], ["Si", 0.1667, 0.8333, 0.3734], ["Si", 0.0, 0.0, 0.3734], ["Si", 0.1667, 0.3333, 0.3734], ["Si", 0.3333, 0.6667, 0.3734], ["Si", 0.3333, 0.1667, 0.3734], ["Si", 0.5, 0.5, 0.3734], ["Si", 0.6667, 0.8333, 0.3734], ["Si", 0.5, 1.0, 0.3734], ["Si", 0.6667, 0.3333, 0.3734], ["Si", 0.8333, 0.6667, 0.3734], ["Si", 0.8333, 0.1667, 0.3734], ["C", 0.1667, 0.6667, 0.3598], ["C", 0.3333, 0.0, 0.3598], ["C", 0.1667, 0.1667, 0.3598], ["C", 0.3333, 0.5, 0.3598], ["C", 0.5, 0.8333, 0.3598], ["C", 0.5, 0.3333, 0.3598], ["C", 0.6667, 0.6667, 0.3598], ["C", 0.8333, 0.0, 0.3598], ["C", 0.6667, 0.1667, 0.3598], ["C", 0.8333, 0.5, 0.3598], ["C", 0.0, 0.8333, 0.3598], ["C", 0.0, 0.3333, 0.3598], ["H", 0.1667, 0.6667, 0.3367], ["H", 0.3333, 0.0, 0.3367], ["H", 0.1667, 0.1667, 0.3367], ["H", 0.3333, 0.5, 0.3367], ["H", 0.5, 0.8333, 0.3367], ["H", 0.5, 0.3333, 0.3367], ["H", 0.6667, 0.6667, 0.3367], ["H", 0.8333, 0.0, 0.3367], ["H", 0.6667, 0.1667, 0.3367], ["H", 0.8333, 0.5, 0.3367], ["H", 0.0, 0.8333, 0.3367], ["H", 0.0, 0.3333, 0.3367], ["Si", 0.0, 0.5042, 0.0007], ["Si", 0.1661, 0.8355, 0.0011], ["Si", 0.999, 0.0029, 0.0009], ["Si", 0.1638, 0.333, 0.0001], ["Si", 0.328, 0.6698, 0.9994], ["Si", 0.3386, 0.1719, 0.9975], ["Si", 0.5005, 0.5054, 0.0012], ["Si", 0.6648, 0.8345, 0.0024], ["Si", 0.5031, 0.0018, 0.9995], ["Si", 0.6619, 0.3355, 0.9979], ["Si", 0.8285, 0.6696, 0.9996], ["Si", 0.832, 0.1687, 0.0012], ["C", 0.1649, 0.6689, 0.0151], ["C", 0.335, 0.0041, 0.0123], ["C", 0.1699, 0.1686, 0.013], ["C", 0.3301, 0.502, 0.0124], ["C", 0.4965, 0.833, 0.0138], ["C", 0.4993, 0.3365, 0.0131], ["C", 0.6659, 0.6686, 0.0157], ["C", 0.8324, 0.0029, 0.0145], ["C", 0.6673, 0.172, 0.0131], ["C", 0.8301, 0.5014, 0.012], ["C", 0.9977, 0.8351, 0.013], ["C", 0.9988, 0.3357, 0.0138], ["Si", 0.1667, 0.667, 0.0548], ["Si", 0.3339, 0.0012, 0.0536], ["Si", 0.1681, 0.1671, 0.0539], ["Si", 0.3326, 0.5004, 0.0539], ["Si", 0.4987, 0.833, 0.0543], ["Si", 0.4999, 0.3335, 0.0539], ["Si", 0.6667, 0.6667, 0.0551], ["Si", 0.8332, 0.0006, 0.0548], ["Si", 0.6669, 0.168, 0.054], ["Si", 0.8322, 0.4999, 0.0536], ["Si", 0.9993, 0.8334, 0.0541], ["Si", 0.9998, 0.3338, 0.0544], ["C", 0.1667, 0.5, 0.0677], ["C", 0.3333, 0.8333, 0.0677], ["C", 0.1667, 1.0, 0.0677], ["C", 0.3333, 0.3333, 0.0677], ["C", 0.5, 0.6667, 0.0677], ["C", 0.5, 0.1667, 0.0677], ["C", 0.6667, 0.5, 0.0677], ["C", 0.8333, 0.8333, 0.0677], ["C", 0.6667, 1.0, 0.0677], ["C", 0.8333, 0.3333, 0.0677], ["C", 0.0, 0.6667, 0.0677], ["C", 0.0, 0.1667, 0.0677], ["Si", 0.1667, 0.5, 0.1085], ["Si", 0.3333, 0.8333, 0.1085], ["Si", 0.1667, 1.0, 0.1085], ["Si", 0.3333, 0.3333, 0.1085], ["Si", 0.5, 0.6667, 0.1085], ["Si", 0.5, 0.1667, 0.1085], ["Si", 0.6667, 0.5, 0.1085], ["Si", 0.8333, 0.8333, 0.1085], ["Si", 0.6667, 1.0, 0.1085], ["Si", 0.8333, 0.3333, 0.1085], ["Si", 0.0, 0.6667, 0.1085], ["Si", 0.0, 0.1667, 0.1085], ["C", 0.1667, 0.6667, 0.1221], ["C", 0.3333, 0.0, 0.1221], ["C", 0.1667, 0.1667, 0.1221], ["C", 0.3333, 0.5, 0.1221], ["C", 0.5, 0.8333, 0.1221], ["C", 0.5, 0.3333, 0.1221], ["C", 0.6667, 0.6667, 0.1221], ["C", 0.8333, 0.0, 0.1221], ["C", 0.6667, 0.1667, 0.1221], ["C", 0.8333, 0.5, 0.1221], ["C", 0.0, 0.8333, 0.1221], ["C", 0.0, 0.3333, 0.1221], ["Si", 0.1667, 0.6667, 0.1627], ["Si", 0.3333, 0.0, 0.1627], ["Si", 0.1667, 0.1667, 0.1627], ["Si", 0.3333, 0.5, 0.1627], ["Si", 0.5, 0.8333, 0.1627], ["Si", 0.5, 0.3333, 0.1627], ["Si", 0.6667, 0.6667, 0.1627], ["Si", 0.8333, 0.0, 0.1627], ["Si", 0.6667, 0.1667, 0.1627], ["Si", 0.8333, 0.5, 0.1627], ["Si", 0.0, 0.8333, 0.1627], ["Si", 0.0, 0.3333, 0.1627], ["C", 1.0, 0.5, 0.1762], ["C", 0.1667, 0.8333, 0.1762], ["C", 0.0, 0.0, 0.1762], ["C", 0.1667, 0.3333, 0.1762], ["C", 0.3333, 0.6667, 0.1762], ["C", 0.3333, 0.1667, 0.1762], ["C", 0.5, 0.5, 0.1762], ["C", 0.6667, 0.8333, 0.1762], ["C", 0.5, 1.0, 0.1762], ["C", 0.6667, 0.3333, 0.1762], ["C", 0.8333, 0.6667, 0.1762], ["C", 0.8333, 0.1667, 0.1762], ["Si", 1.0, 0.5, 0.217], ["Si", 0.1667, 0.8333, 0.217], ["Si", 0.0, 0.0, 0.217], ["Si", 0.1667, 0.3333, 0.217], ["Si", 0.3333, 0.6667, 0.217], ["Si", 0.3333, 0.1667, 0.217], ["Si", 0.5, 0.5, 0.217], ["Si", 0.6667, 0.8333, 0.217], ["Si", 0.5, 1.0, 0.217], ["Si", 0.6667, 0.3333, 0.217], ["Si", 0.8333, 0.6667, 0.217], ["Si", 0.8333, 0.1667, 0.217], ["C", 0.1667, 0.6667, 0.2305], ["C", 0.3333, 0.0, 0.2305], ["C", 0.1667, 0.1667, 0.2305], ["C", 0.3333, 0.5, 0.2305], ["C", 0.5, 0.8333, 0.2305], ["C", 0.5, 0.3333, 0.2305], ["C", 0.6667, 0.6667, 0.2305], ["C", 0.8333, 0.0, 0.2305], ["C", 0.6667, 0.1667, 0.2305], ["C", 0.8333, 0.5, 0.2305], ["C", 0.0, 0.8333, 0.2305], ["C", 0.0, 0.3333, 0.2305], ["H", 0.1667, 0.6667, 0.2536], ["H", 0.3333, 0.0, 0.2536], ["H", 0.1667, 0.1667, 0.2536], ["H", 0.3333, 0.5, 0.2536], ["H", 0.5, 0.8333, 0.2536], ["H", 0.5, 0.3333, 0.2536], ["H", 0.6667, 0.6667, 0.2536], ["H", 0.8333, 0.0, 0.2536], ["H", 0.6667, 0.1667, 0.2536], ["H", 0.8333, 0.5, 0.2536], ["H", 0.0, 0.8333, 0.2536], ["H", 0.0, 0.3333, 0.2536], ["O", 0.1342, 0.7761, 0.8149], ["Ti", 0.5166, 0.3498, 0.6491], ["Ti", 0.362, 0.5269, 0.6982], ["O", 0.3663, 0.7679, 0.8338], ["Ti", 0.1075, 0.6086, 0.7538], ["O", 0.4814, 0.0009, 0.6241], ["O", 0.1739, 0.1368, 0.8164], ["O", 0.1257, 0.6796, 0.9191], ["O", 0.8009, 0.8452, 0.8801], ["O", 0.9871, 0.8891, 0.7694], ["O", 0.1816, 0.3522, 0.6241], ["Si", 0.9785, 0.2405, 0.7559], ["O", 0.8466, 0.1645, 0.9648], ["O", 0.9905, 0.8653, 0.842], ["Ti", 0.1386, 0.0751, 0.7793], ["Si", 0.9713, 0.9215, 0.8727], ["Si", 0.4379, 0.8497, 0.8642], ["O", 0.4646, 0.8543, 0.6705], ["O", 0.3648, 0.6769, 0.7182], ["Ti", 0.1789, 0.2571, 0.8451], ["O", 0.9518, 0.621, 0.7678], ["O", 0.6652, 0.8204, 0.9676], ["O", 0.1989, 0.4683, 0.6767], ["O", 0.3629, 0.1877, 0.9619], ["O", 0.6385, 0.8278, 0.6269], ["Si", 0.4946, 0.7507, 0.6482], ["O", 0.8309, 0.7076, 0.7255], ["O", 0.3001, 0.6712, 0.9642], ["O", 0.6346, 0.6839, 0.9203], ["O", 0.3299, 0.3262, 0.6692], ["O", 0.6546, 0.9625, 0.9162], ["O", 0.6241, 0.9099, 0.7186], ["O", 0.3567, 0.6779, 0.6257], ["Si", 0.8768, 0.7245, 0.7595], ["O", 0.7984, 0.2439, 0.9008], ["O", 0.0453, 0.1893, 0.6672], ["O", 0.4895, 0.3646, 0.9149], ["O", 0.4094, 0.9728, 0.7996], ["O", 0.1776, 0.8486, 0.6228], ["O", 0.8845, 0.1415, 0.7285], ["Si", 0.6574, 0.677, 0.9533], ["O", 0.042, 0.6673, 0.8664], ["Ti", 0.7857, 0.5514, 0.7024], ["Si", 0.2196, 0.8905, 0.7083], ["Si", 0.9969, 0.1633, 0.9523], ["O", 0.1938, 0.8575, 0.6734], ["O", 0.8851, 0.1912, 0.786], ["O", 0.3874, 0.9366, 0.7158], ["Ti", 0.6623, 0.0952, 0.9346], ["O", 0.7815, 0.413, 0.7257], ["O", 0.5185, 0.5291, 0.9663], ["O", 0.986, 0.1546, 0.9189], ["Ti", 0.6751, 0.2061, 0.8703], ["O", 0.106, 0.2017, 0.7602], ["O", 0.6007, 0.3186, 0.8002], ["Si", 0.502, 0.2577, 0.9388], ["O", 0.6897, 0.1652, 0.6993], ["O", 0.2577, 0.6991, 0.7786], ["O", 0.5022, 0.64, 0.6712], ["O", 0.6432, 0.328, 0.9623], ["Si", 0.6525, 0.2441, 0.7252], ["O", 0.7322, 0.621, 0.7778], ["Si", 0.9053, 0.0802, 0.6484], ["Ti", 0.4894, 0.1468, 0.7815], ["O", 0.1365, 0.3091, 0.9652], ["O", 0.5548, 0.0214, 0.8601], ["O", 0.6257, 0.1602, 0.7554], ["O", 0.5086, 0.258, 0.7223], ["O", 0.8729, 0.6823, 0.6261], ["O", 0.9363, 0.6032, 0.679], ["O", 0.647, 0.3323, 0.6255], ["Ti", 0.0234, 0.6853, 0.646], ["O", 0.0201, 0.5364, 0.6257], ["O", 0.2038, 0.0336, 0.7135], ["O", 0.498, 0.4766, 0.6245], ["O", 0.6062, 0.3278, 0.867], ["O", 0.1261, 0.7408, 0.7259], ["O", 0.514, 0.7623, 0.8768], ["Si", 0.6344, 0.7211, 0.8868], ["O", 0.0478, 0.4145, 0.749], ["O", 0.5305, 0.1504, 0.9184], ["O", 0.8028, 0.6733, 0.9646], ["O", 0.8449, 0.1589, 0.6265], ["Si", 0.1543, 0.6727, 0.9524], ["O", 0.9652, 0.9963, 0.6271], ["Ti", 0.9534, 0.2185, 0.8843], ["O", 0.321, 0.1269, 0.768], ["Si", 0.0, 0.7204, 0.8371], ["O", 0.0225, 0.0932, 0.8665], ["O", 0.3539, 0.3216, 0.8625], ["O", 0.3102, 0.8535, 0.8829], ["Si", 0.2943, 0.8044, 0.8068], ["O", 0.0173, 0.5243, 0.9656], ["Si", 0.7565, 0.0587, 0.7054], ["Ti", 0.7753, 0.4901, 0.7972], ["O", 0.3367, 0.1536, 0.6238], ["O", 0.0985, 0.3389, 0.8214], ["O", 0.7924, 0.0057, 0.6749], ["Si", 0.5081, 0.3951, 0.8796], ["O", 0.6291, 0.4643, 0.6781], ["O", 0.9072, 0.4254, 0.8045], ["O", 0.0748, 0.8903, 0.895], ["O", 0.1159, 0.3597, 0.876], ["Si", 0.1407, 0.7784, 0.8915], ["Ti", 0.3447, 0.0054, 0.6471], ["Si", 0.9323, 0.2969, 0.8148], ["O", 0.4272, 0.1563, 0.672], ["Si", 0.1878, 0.3351, 0.658], ["O", 0.9951, 0.0213, 0.9658], ["Si", 0.4613, 0.8424, 0.7064], ["Ti", 0.3449, 0.2236, 0.7059], ["O", 0.341, 0.3804, 0.7217], ["O", 0.1601, 0.8169, 0.9662], ["O", 0.5286, 0.0078, 0.9656], ["O", 0.8374, 0.5979, 0.8291], ["O", 0.5913, 0.5665, 0.8721], ["O", 0.8395, 0.2289, 0.8458]]}, "structure_after_r2scan": {"lattice_angstrom": [[9.228, 5.328, 0.0], [-9.228, 5.328, 0.0], [0.0, 0.0, 46.421]], "sites_fractional": [["Si", 0.003, 0.5027, 0.5911], ["Si", 0.169, 0.8354, 0.5879], ["Si", 0.9949, 0.9973, 0.5908], ["Si", 0.1706, 0.3352, 0.5899], ["Si", 0.3385, 0.6666, 0.5907], ["Si", 0.3334, 0.1623, 0.589], ["Si", 0.5001, 0.4928, 0.5899], ["Si", 0.6622, 0.8293, 0.5909], ["Si", 0.4985, 0.9977, 0.5894], ["Si", 0.6647, 0.3306, 0.5907], ["Si", 0.8386, 0.667, 0.5911], ["Si", 0.8345, 0.1631, 0.5912], ["C", 0.1703, 0.6667, 0.5771], ["C", 0.3344, 0.9989, 0.5751], ["C", 0.165, 0.1643, 0.5776], ["C", 0.3362, 0.5, 0.5766], ["C", 0.5004, 0.8326, 0.5763], ["C", 0.4995, 0.3289, 0.5756], ["C", 0.6684, 0.6646, 0.5783], ["C", 0.8298, 0.996, 0.5769], ["C", 0.6686, 0.1654, 0.5779], ["C", 0.8338, 0.4982, 0.5776], ["C", 0.0005, 0.8346, 0.5766], ["C", 0.0008, 0.3334, 0.5781], ["Si", 0.1677, 0.6664, 0.5362], ["Si", 0.3336, 0.9998, 0.5353], ["Si", 0.1661, 0.166, 0.5364], ["Si", 0.334, 0.5002, 0.5361], ["Si", 0.5, 0.8332, 0.536], ["Si", 0.4999, 0.3325, 0.5357], ["Si", 0.6673, 0.6664, 0.5367], ["Si", 0.8322, 0.9989, 0.5363], ["Si", 0.6672, 0.1664, 0.5365], ["Si", 0.8332, 0.4995, 0.5366], ["Si", 0.9996, 0.8338, 0.536], ["Si", 0.9998, 0.3335, 0.5367], ["C", 0.1667, 0.5, 0.5227], ["C", 0.3333, 0.8333, 0.5227], ["C", 0.1667, 1.0, 0.5227], ["C", 0.3333, 0.3333, 0.5227], ["C", 0.5, 0.6667, 0.5227], ["C", 0.5, 0.1667, 0.5227], ["C", 0.6667, 0.5, 0.5227], ["C", 0.8333, 0.8333, 0.5227], ["C", 0.6667, 1.0, 0.5227], ["C", 0.8333, 0.3333, 0.5227], ["C", 0.0, 0.6667, 0.5227], ["C", 0.0, 0.1667, 0.5227], ["Si", 0.1667, 0.5, 0.4819], ["Si", 0.3333, 0.8333, 0.4819], ["Si", 0.1667, 1.0, 0.4819], ["Si", 0.3333, 0.3333, 0.4819], ["Si", 0.5, 0.6667, 0.4819], ["Si", 0.5, 0.1667, 0.4819], ["Si", 0.6667, 0.5, 0.4819], ["Si", 0.8333, 0.8333, 0.4819], ["Si", 0.6667, 1.0, 0.4819], ["Si", 0.8333, 0.3333, 0.4819], ["Si", 0.0, 0.6667, 0.4819], ["Si", 0.0, 0.1667, 0.4819], ["C", 0.1667, 0.6667, 0.4683], ["C", 0.3333, 0.0, 0.4683], ["C", 0.1667, 0.1667, 0.4683], ["C", 0.3333, 0.5, 0.4683], ["C", 0.5, 0.8333, 0.4683], ["C", 0.5, 0.3333, 0.4683], ["C", 0.6667, 0.6667, 0.4683], ["C", 0.8333, 0.0, 0.4683], ["C", 0.6667, 0.1667, 0.4683], ["C", 0.8333, 0.5, 0.4683], ["C", 0.0, 0.8333, 0.4683], ["C", 0.0, 0.3333, 0.4683], ["Si", 0.1667, 0.6667, 0.4276], ["Si", 0.3333, 0.0, 0.4276], ["Si", 0.1667, 0.1667, 0.4276], ["Si", 0.3333, 0.5, 0.4276], ["Si", 0.5, 0.8333, 0.4276], ["Si", 0.5, 0.3333, 0.4276], ["Si", 0.6667, 0.6667, 0.4276], ["Si", 0.8333, 0.0, 0.4276], ["Si", 0.6667, 0.1667, 0.4276], ["Si", 0.8333, 0.5, 0.4276], ["Si", 0.0, 0.8333, 0.4276], ["Si", 0.0, 0.3333, 0.4276], ["C", 1.0, 0.5, 0.4142], ["C", 0.1667, 0.8333, 0.4142], ["C", 0.0, 0.0, 0.4142], ["C", 0.1667, 0.3333, 0.4142], ["C", 0.3333, 0.6667, 0.4142], ["C", 0.3333, 0.1667, 0.4142], ["C", 0.5, 0.5, 0.4142], ["C", 0.6667, 0.8333, 0.4142], ["C", 0.5, 1.0, 0.4142], ["C", 0.6667, 0.3333, 0.4142], ["C", 0.8333, 0.6667, 0.4142], ["C", 0.8333, 0.1667, 0.4142], ["Si", 1.0, 0.5, 0.3734], ["Si", 0.1667, 0.8333, 0.3734], ["Si", 0.0, 0.0, 0.3734], ["Si", 0.1667, 0.3333, 0.3734], ["Si", 0.3333, 0.6667, 0.3734], ["Si", 0.3333, 0.1667, 0.3734], ["Si", 0.5, 0.5, 0.3734], ["Si", 0.6667, 0.8333, 0.3734], ["Si", 0.5, 1.0, 0.3734], ["Si", 0.6667, 0.3333, 0.3734], ["Si", 0.8333, 0.6667, 0.3734], ["Si", 0.8333, 0.1667, 0.3734], ["C", 0.1667, 0.6667, 0.3598], ["C", 0.3333, 0.0, 0.3598], ["C", 0.1667, 0.1667, 0.3598], ["C", 0.3333, 0.5, 0.3598], ["C", 0.5, 0.8333, 0.3598], ["C", 0.5, 0.3333, 0.3598], ["C", 0.6667, 0.6667, 0.3598], ["C", 0.8333, 0.0, 0.3598], ["C", 0.6667, 0.1667, 0.3598], ["C", 0.8333, 0.5, 0.3598], ["C", 0.0, 0.8333, 0.3598], ["C", 0.0, 0.3333, 0.3598], ["H", 0.1667, 0.6667, 0.3367], ["H", 0.3333, 0.0, 0.3367], ["H", 0.1667, 0.1667, 0.3367], ["H", 0.3333, 0.5, 0.3367], ["H", 0.5, 0.8333, 0.3367], ["H", 0.5, 0.3333, 0.3367], ["H", 0.6667, 0.6667, 0.3367], ["H", 0.8333, 0.0, 0.3367], ["H", 0.6667, 0.1667, 0.3367], ["H", 0.8333, 0.5, 0.3367], ["H", 0.0, 0.8333, 0.3367], ["H", 0.0, 0.3333, 0.3367], ["Si", 0.0006, 0.5035, 0.0003], ["Si", 0.1663, 0.8342, 0.0008], ["Si", 0.9984, 0.0021, 0.0004], ["Si", 0.1629, 0.3315, 0.9998], ["Si", 0.3294, 0.6682, 0.0002], ["Si", 0.3376, 0.1707, 0.998], ["Si", 0.4999, 0.5034, 0.0012], ["Si", 0.6642, 0.8324, 0.002], ["Si", 0.5029, 0.9988, 0.9997], ["Si", 0.6615, 0.334, 0.9984], ["Si", 0.8286, 0.668, 0.9996], ["Si", 0.8309, 0.1671, 0.0008], ["C", 0.165, 0.668, 0.0151], ["C", 0.3348, 0.0025, 0.0122], ["C", 0.1689, 0.1674, 0.0129], ["C", 0.3297, 0.4997, 0.0124], ["C", 0.4972, 0.8314, 0.0141], ["C", 0.499, 0.3355, 0.0134], ["C", 0.6658, 0.6673, 0.0155], ["C", 0.8316, 0.0013, 0.0141], ["C", 0.6666, 0.1703, 0.013], ["C", 0.8307, 0.5004, 0.0118], ["C", 0.9981, 0.8345, 0.0125], ["C", 0.9981, 0.3347, 0.0134], ["Si", 0.1666, 0.6668, 0.0547], ["Si", 0.3338, 0.0007, 0.0536], ["Si", 0.1678, 0.1668, 0.0538], ["Si", 0.3324, 0.4997, 0.0539], ["Si", 0.4989, 0.8325, 0.0544], ["Si", 0.4998, 0.3334, 0.054], ["Si", 0.6667, 0.6665, 0.055], ["Si", 0.8329, 0.0002, 0.0545], ["Si", 0.6669, 0.1677, 0.0539], ["Si", 0.8323, 0.4997, 0.0535], ["Si", 0.9993, 0.8334, 0.0539], ["Si", 0.9996, 0.3337, 0.0542], ["C", 0.1667, 0.5, 0.0677], ["C", 0.3333, 0.8333, 0.0677], ["C", 0.1667, 1.0, 0.0677], ["C", 0.3333, 0.3333, 0.0677], ["C", 0.5, 0.6667, 0.0677], ["C", 0.5, 0.1667, 0.0677], ["C", 0.6667, 0.5, 0.0677], ["C", 0.8333, 0.8333, 0.0677], ["C", 0.6667, 1.0, 0.0677], ["C", 0.8333, 0.3333, 0.0677], ["C", 0.0, 0.6667, 0.0677], ["C", 0.0, 0.1667, 0.0677], ["Si", 0.1667, 0.5, 0.1085], ["Si", 0.3333, 0.8333, 0.1085], ["Si", 0.1667, 1.0, 0.1085], ["Si", 0.3333, 0.3333, 0.1085], ["Si", 0.5, 0.6667, 0.1085], ["Si", 0.5, 0.1667, 0.1085], ["Si", 0.6667, 0.5, 0.1085], ["Si", 0.8333, 0.8333, 0.1085], ["Si", 0.6667, 1.0, 0.1085], ["Si", 0.8333, 0.3333, 0.1085], ["Si", 0.0, 0.6667, 0.1085], ["Si", 0.0, 0.1667, 0.1085], ["C", 0.1667, 0.6667, 0.1221], ["C", 0.3333, 0.0, 0.1221], ["C", 0.1667, 0.1667, 0.1221], ["C", 0.3333, 0.5, 0.1221], ["C", 0.5, 0.8333, 0.1221], ["C", 0.5, 0.3333, 0.1221], ["C", 0.6667, 0.6667, 0.1221], ["C", 0.8333, 0.0, 0.1221], ["C", 0.6667, 0.1667, 0.1221], ["C", 0.8333, 0.5, 0.1221], ["C", 0.0, 0.8333, 0.1221], ["C", 0.0, 0.3333, 0.1221], ["Si", 0.1667, 0.6667, 0.1627], ["Si", 0.3333, 0.0, 0.1627], ["Si", 0.1667, 0.1667, 0.1627], ["Si", 0.3333, 0.5, 0.1627], ["Si", 0.5, 0.8333, 0.1627], ["Si", 0.5, 0.3333, 0.1627], ["Si", 0.6667, 0.6667, 0.1627], ["Si", 0.8333, 0.0, 0.1627], ["Si", 0.6667, 0.1667, 0.1627], ["Si", 0.8333, 0.5, 0.1627], ["Si", 0.0, 0.8333, 0.1627], ["Si", 0.0, 0.3333, 0.1627], ["C", 1.0, 0.5, 0.1762], ["C", 0.1667, 0.8333, 0.1762], ["C", 0.0, 0.0, 0.1762], ["C", 0.1667, 0.3333, 0.1762], ["C", 0.3333, 0.6667, 0.1762], ["C", 0.3333, 0.1667, 0.1762], ["C", 0.5, 0.5, 0.1762], ["C", 0.6667, 0.8333, 0.1762], ["C", 0.5, 1.0, 0.1762], ["C", 0.6667, 0.3333, 0.1762], ["C", 0.8333, 0.6667, 0.1762], ["C", 0.8333, 0.1667, 0.1762], ["Si", 1.0, 0.5, 0.217], ["Si", 0.1667, 0.8333, 0.217], ["Si", 0.0, 0.0, 0.217], ["Si", 0.1667, 0.3333, 0.217], ["Si", 0.3333, 0.6667, 0.217], ["Si", 0.3333, 0.1667, 0.217], ["Si", 0.5, 0.5, 0.217], ["Si", 0.6667, 0.8333, 0.217], ["Si", 0.5, 1.0, 0.217], ["Si", 0.6667, 0.3333, 0.217], ["Si", 0.8333, 0.6667, 0.217], ["Si", 0.8333, 0.1667, 0.217], ["C", 0.1667, 0.6667, 0.2305], ["C", 0.3333, 0.0, 0.2305], ["C", 0.1667, 0.1667, 0.2305], ["C", 0.3333, 0.5, 0.2305], ["C", 0.5, 0.8333, 0.2305], ["C", 0.5, 0.3333, 0.2305], ["C", 0.6667, 0.6667, 0.2305], ["C", 0.8333, 0.0, 0.2305], ["C", 0.6667, 0.1667, 0.2305], ["C", 0.8333, 0.5, 0.2305], ["C", 0.0, 0.8333, 0.2305], ["C", 0.0, 0.3333, 0.2305], ["H", 0.1667, 0.6667, 0.2536], ["H", 0.3333, 0.0, 0.2536], ["H", 0.1667, 0.1667, 0.2536], ["H", 0.3333, 0.5, 0.2536], ["H", 0.5, 0.8333, 0.2536], ["H", 0.5, 0.3333, 0.2536], ["H", 0.6667, 0.6667, 0.2536], ["H", 0.8333, 0.0, 0.2536], ["H", 0.6667, 0.1667, 0.2536], ["H", 0.8333, 0.5, 0.2536], ["H", 0.0, 0.8333, 0.2536], ["H", 0.0, 0.3333, 0.2536], ["O", 0.1662, 0.7747, 0.8123], ["Ti", 0.5135, 0.3393, 0.6487], ["Ti", 0.3784, 0.51, 0.6977], ["O", 0.3797, 0.7437, 0.8336], ["Ti", 0.1051, 0.5647, 0.7555], ["O", 0.479, 0.9893, 0.6246], ["O", 0.1746, 0.1084, 0.8153], ["O", 0.1535, 0.6829, 0.9186], ["O", 0.831, 0.8242, 0.883], ["O", 0.9955, 0.8664, 0.7713], ["O", 0.1823, 0.3468, 0.6246], ["Si", 0.0155, 0.2154, 0.7511], ["O", 0.8443, 0.1628, 0.9641], ["O", 0.9931, 0.8281, 0.8407], ["Ti", 0.1629, 0.0498, 0.7791], ["Si", 0.9946, 0.9021, 0.8711], ["Si", 0.471, 0.8431, 0.8613], ["O", 0.4803, 0.8424, 0.6716], ["O", 0.3929, 0.6603, 0.7187], ["Ti", 0.1947, 0.2431, 0.8439], ["O", 0.9554, 0.6007, 0.7666], ["O", 0.6635, 0.8153, 0.9671], ["O", 0.2111, 0.4608, 0.678], ["O", 0.3604, 0.1874, 0.9625], ["O", 0.6418, 0.8206, 0.6263], ["Si", 0.5008, 0.7391, 0.648], ["O", 0.8136, 0.6819, 0.7296], ["O", 0.3054, 0.6691, 0.965], ["O", 0.6344, 0.675, 0.9197], ["O", 0.3246, 0.3051, 0.669], ["O", 0.639, 0.9509, 0.9141], ["O", 0.6428, 0.8972, 0.7194], ["O", 0.3604, 0.6726, 0.626], ["Si", 0.8781, 0.7024, 0.7623], ["O", 0.794, 0.2187, 0.8891], ["O", 0.0406, 0.1853, 0.667], ["O", 0.4951, 0.3574, 0.9145], ["O", 0.4443, 0.9271, 0.7932], ["O", 0.1725, 0.8462, 0.6235], ["O", 0.9134, 0.1128, 0.7252], ["Si", 0.6568, 0.6721, 0.9531], ["O", 0.0936, 0.6665, 0.8648], ["Ti", 0.7807, 0.5395, 0.7033], ["Si", 0.232, 0.8634, 0.7103], ["Si", 0.9948, 0.1628, 0.9516], ["O", 0.2058, 0.8422, 0.6747], ["O", 0.9274, 0.1714, 0.7817], ["O", 0.4011, 0.9137, 0.7176], ["Ti", 0.6511, 0.0821, 0.934], ["O", 0.7909, 0.4015, 0.7244], ["O", 0.5177, 0.5255, 0.9662], ["O", 0.9816, 0.1549, 0.9179], ["Ti", 0.6984, 0.2044, 0.8559], ["O", 0.1425, 0.1752, 0.756], ["O", 0.6576, 0.2737, 0.8077], ["Si", 0.4999, 0.2523, 0.94], ["O", 0.7144, 0.1531, 0.6996], ["O", 0.2613, 0.651, 0.779], ["O", 0.51, 0.6237, 0.6693], ["O", 0.6419, 0.326, 0.9628], ["Si", 0.67, 0.2296, 0.7247], ["O", 0.7464, 0.592, 0.7839], ["Si", 0.9068, 0.0718, 0.6474], ["Ti", 0.5249, 0.1161, 0.7841], ["O", 0.1342, 0.3074, 0.9647], ["O", 0.5776, 0.0118, 0.8516], ["O", 0.6585, 0.1557, 0.7556], ["O", 0.517, 0.2255, 0.7226], ["O", 0.8722, 0.6782, 0.6261], ["O", 0.9336, 0.6116, 0.6801], ["O", 0.6473, 0.3258, 0.6258], ["Ti", 0.0207, 0.6801, 0.6462], ["O", 0.0179, 0.5316, 0.6264], ["O", 0.2187, 0.0078, 0.7175], ["O", 0.4966, 0.4676, 0.6245], ["O", 0.608, 0.3027, 0.8666], ["O", 0.1416, 0.7104, 0.7275], ["O", 0.5586, 0.7638, 0.8717], ["Si", 0.6589, 0.7072, 0.886], ["O", 0.0786, 0.3871, 0.7432], ["O", 0.52, 0.1372, 0.9211], ["O", 0.8025, 0.6701, 0.9644], ["O", 0.843, 0.1502, 0.6264], ["Si", 0.1629, 0.6725, 0.9526], ["O", 0.9714, 0.9934, 0.6263], ["Ti", 0.9549, 0.192, 0.8806], ["O", 0.3593, 0.1102, 0.7747], ["Si", 0.0365, 0.7047, 0.8359], ["O", 0.0352, 0.0707, 0.8647], ["O", 0.3679, 0.3107, 0.8615], ["O", 0.3542, 0.8511, 0.8829], ["Si", 0.315, 0.7719, 0.8046], ["O", 0.0212, 0.5256, 0.9651], ["Si", 0.7742, 0.0399, 0.7046], ["Ti", 0.8085, 0.4642, 0.7967], ["O", 0.3407, 0.1493, 0.6243], ["O", 0.143, 0.3378, 0.8172], ["O", 0.7968, 0.9827, 0.6734], ["Si", 0.5213, 0.3793, 0.8794], ["O", 0.6205, 0.4436, 0.68], ["O", 0.9676, 0.4218, 0.7931], ["O", 0.1158, 0.8898, 0.8912], ["O", 0.1188, 0.3342, 0.8719], ["Si", 0.1839, 0.7795, 0.8902], ["Ti", 0.3432, 0.9937, 0.6472], ["Si", 0.9775, 0.2887, 0.8081], ["O", 0.4291, 0.1421, 0.6724], ["Si", 0.1891, 0.326, 0.6585], ["O", 0.994, 0.0216, 0.9652], ["Si", 0.4797, 0.8257, 0.7071], ["Ti", 0.3551, 0.2005, 0.7068], ["O", 0.3681, 0.3664, 0.7212], ["O", 0.163, 0.8146, 0.9658], ["O", 0.5298, 0.9969, 0.966], ["O", 0.8873, 0.5554, 0.8294], ["O", 0.6153, 0.5512, 0.8719], ["O", 0.8737, 0.2224, 0.8367]]}, "definitions": "The barrier for holes is the channel's valence edge less the insulator's, and that for electrons is the insulator's conduction edge less the channel's. By our own rule, the glass's valence edge passes over one filled level for every 20 anions, which in oxides usually puts it 0.2 to 0.7 eV under the highest, and with nitrogen can put it further. Its conduction edge passes over up to as many empty levels that are spread over fewer than ten atoms.", "run_times": ["r²SCAN and HSE06 on the channel's crystal (8 atoms): 8 s on 16 vCPUs (Intel Xeon).", "melt, quench and vibrations of the glass with PET-MAD, 6 runs (111 atoms): 844 to 1,694 s each on 4 vCPUs (AMD EPYC, Intel Xeon).", "r²SCAN relaxation of the glass in the DFT code, 6 runs (111 atoms): 128 to 650 s each on 16 vCPUs (AMD EPYC).", "levels of the glass in the DFT code, once with HSE06 and twice with dielectric-dependent PBE0, 6 runs (111 atoms): 292 to 588 s each on 16 vCPUs (AMD EPYC, Intel Xeon).", "melt and quench of the insulator on the channel with PET-MAD, 10 runs (285 atoms): 704 to 1,877 s each on 16 vCPUs (AMD EPYC, Intel Xeon).", "r²SCAN relaxation of the stack in the DFT code, 10 runs (381 atoms): 208 to 591 s each on 16 vCPUs (AMD EPYC, Intel Xeon)."]}